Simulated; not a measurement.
{"formula": "TeI4", "space_group": "I4_1/amd", "property": "relaxed structure and ground state", "method": {"name": "B3LYP", "program": "dft", "in_general": "The crystal is relaxed with density functional theory in a plane-wave PAW code, using B3LYP, a hybrid functional that was fitted to molecules, with a fifth of exact exchange, with spin. DFT starts from a learned potential's guess (PET-MAD or PET-OMat) where that lies near the starting structure, and from the starting structure too where the guess goes far. A few collinear magnetic orders are tried wherever a moment survives, and the relaxation keeps the starting symmetry unless such an order lowers it. All this is at 0 K, for perfectly ordered crystals, without zero-point energy, spin–orbit coupling, a Hubbard U or long-range dispersion forces. Here r²SCAN relaxes each crystal first and searches its magnetic orders. B3LYP then relaxes it again on a coarser k-mesh, and its energy is corrected to the usual mesh by the change that r²SCAN shows between the two. In HSE06, where we tested it, that leaves an error of about 2 meV per atom in an insulator, and up to 20 in a metal. Where both functionals give a crystal no moments and a gap of over 0.15 eV, and r²SCAN shows that the coarser mesh displaces its structure, that is corrected in the same way.", "caveats": ["Spin–orbit coupling, which is left out, may narrow this gap. In our tests on 207 iodides, pooled over methods from PBE and r²SCAN to hybrids and G₀W₀, it took 0.2 eV off the gap in the median, and up to 0.5."]}, "caution": "Some of these results are doubtful; see the notes after them.", "values": {"volume_Å3_per_atom": 161.77, "density_g_per_cm3": 1.3, "formation_energy_eV_per_atom": -0.109, "band_gap_eV": 3.36, "least_direct_gap_eV": 3.36, "magnetic_order": "none"}, "structure": {"origin_choice": 2, "cell": {"a": 26.784, "c": 18.04}, "sites": [["Te", "16h", 0, 0.1561, 0.2765], ["I", "16h", 0, 0.1671, 0.462], ["I", "16h", 0, 0.1635, 0.1222], ["I", "32i", 0.0772, 0.0863, 0.2844]], "relaxed_in": "B3LYP", "starting_structure": "a calculated one from the Materials Project", "before_relaxation": {"space_group": "I4_1/amd", "origin_choice": 2, "cell": {"a": 17.337, "c": 12.095}, "sites": [["Te", "16h", 0, 0.1116, 0.23], ["I", "16h", 0, 0.124, 0.5014], ["I", "16h", 0, 0.1259, 0.0015], ["I", "32i", 0.1201, 0.0045, 0.2399]]}}, "notes_on_the_results": {"notes": ["Relaxed TeI₄: space group I4_1/amd, 40 atoms in the primitive cell, 161.77 Å³ per atom, 1.30 g/cm³", "Neighbours: Te has 6 I (3 at 2.79 and 3 at 3.36 Å) [TeI₃ trigonal pyramid]. I1 has 3 Te at 3.36 Å. I2 has 1 Te at 2.79 Å. I3 has 1 Te at 2.79 Å.", "The strongest bonds, judged by their lengths, form separate Te₄I₁₆ groups.", "Formation energy: −0.109 eV per atom, from trigonal Te (space group P3_121) and solid I₂ (space group Cmce).", "Magnetism: no moments.", "r²SCAN had relaxed the crystal to 45.65 Å³ per atom.", "Band gap (B3LYP): 3.36 eV, direct, at the zone-boundary point k = (0.5, 0, 0.5). Spin–orbit coupling, which is left out, may narrow this gap. In our tests on 207 iodides, pooled over methods from PBE and r²SCAN to hybrids and G₀W₀, it took 0.2 eV off the gap in the median, and up to 0.5. On this structure r²SCAN's gap is 2.44 eV, and direct. Here k is in the reciprocal axes of the conventional cell."], "on_the_method": {"caveats": ["Its layers, chains or molecules are all but unbound in this functional, so its volume probably depends on where the relaxation stopped."]}}, "run_times": {"this_calculation": ["The learned potential PET-MAD, first guess at the structure, which DFT may not use (40 atoms): 12 s on 4 vCPUs (AMD EPYC).", "r²SCAN single point, 2 runs (40 atoms, 2×2×2 k-mesh): 30 s (spin-polarised) and 42 s on 16 vCPUs (AMD EPYC).", "r²SCAN single point (40 atoms, 1 k-point): 42 s on 4 vCPUs (AMD EPYC).", "r²SCAN relaxation, 2 runs (40 atoms): 32 s (2×2×2 k-mesh, 6 steps) and 32 s (3×3×3 k-mesh, 2 steps) on 16 vCPUs (AMD EPYC).", "B3LYP relaxation, 2 runs (40 atoms): 1.7 min (1 k-point, 2 steps) and 19 min (3 k-points, 18 steps) on 32 vCPUs (AMD EPYC).", "r²SCAN single point with band energies, 2 runs (40 atoms, 3 k-points): 1.9 min (bands at 20 k-points) and 2.4 min (bands at 26 k-points) on 16 vCPUs (AMD EPYC).", "B3LYP single point with band energies (40 atoms, 1 k-point, bands at 1 k-point): 1.9 min on 32 vCPUs (AMD EPYC).", "Together these used 14 vCPU-hours."]}}